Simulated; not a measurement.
{"material": "V(110) on Ti₂N(101) (anti-rutile structure)", "family": "metal films on conducting carbides and nitrides", "design": {"metal": "V(110)", "substrate": "Ti2N(101)"}, "interface": "V(110) on Ti₂N(101) (anti-rutile structure)", "metal_structure": "bcc", "model": "A clean film on a clean face, at 0 K. It is strained to a common cell with at least six of its atoms to a layer, and never to a smaller one or a multiple of that, even where the two lattices match, so it usually meets the face at many different sites. The work of adhesion is the work to part them, or twice the metal's surface energy if that is less. The contact angle follows from it by the Young–Dupré equation.", "method": "r²SCAN+rVV10 with PAW at 450 eV, in the DFT code. The learned potential PET-MAD searched for the face's reconstruction and the film's placing, and DFT relaxed the lowest that it found, with the ceramic's lower half held and the film's outer layers rigid. There is no dipole correction. Each material's crystal and surface energy, and an insulator's band edges, were calculated once beforehand, and aren't among this design's timed runs.", "check_against_measurements": {"summary": "The work of adhesion was compared with published wetting, mostly read at second hand (Samsonov 1980, Xiao 1996, Nicholas 1998, Frage 2002, and others). Nearly all is of liquid drops, whose works were divided by 0.78, the median ratio of the liquids' measured tensions to the calculated surface energies. Only six pairs on these crystals were scored, too few for a verdict. Changes between Ag, Cu, Co and Ni on TiN were 0.89 J/m² off, against 1.68 for predicting none. The one change of substrate was 2.7 J/m² off, against a single doubtful angle for Co on ZrN, so the least change is supported only for a change of metal. On TiN and TiC, Ag, Cu, Co and Sn came out 0.5 to 1.2 J/m² too high. Pairs that reacted in the laboratory or were disputed were left out, though some are allowed here, such as Co on TiC. The angle was not scored, and the height is unchecked. Those six are all on the rock salt structure. Two that were found later, Cu on Mo₂C and Ag on Ti₂SnC, were missed by 0.1 and 0.2 J/m². The second was calculated to wet fully, so its value is just twice silver's surface energy. The other structures are unchecked, as are films of Sb, Bi and compounds.", "properties": {"work of adhesion": {"bar": "missed, with an error in a change of 1.30 J/m² where at most 0.45 was allowed, on 4 independent changes where 8 were needed", "least_change_taken_as_resolved": "1.5 J/m²"}}}, "work_of_adhesion_J_per_m2": 3.99, "work_to_part_J_per_m2": 3.99, "work_to_part_before_sides_relax_J_per_m2": 5.63, "work_to_part_by_PET_MAD_J_per_m2": 3.62, "given_back_as_sides_relax_J_per_m2": {"film": 1.5, "ceramic": 0.14}, "contact_angle_degrees": 69, "metal_surface_energy_J_per_m2": 2.92, "ceramic_surface_energy_mean_of_both_faces_J_per_m2": 2.99, "first_layer_above_highest_ceramic_atom_angstrom": 1.7, "first_layer_to_nearest_ceramic_atom": {"V–Ti": {"least_angstrom": 2.37, "mean_angstrom": 2.61, "film_atoms": 9, "film_atoms_near_the_least": 6, "near_means_within_angstrom": 0.35}, "V–N": {"least_angstrom": 2.03, "mean_angstrom": 2.75, "film_atoms": 9, "film_atoms_near_the_least": 4, "near_means_within_angstrom": 0.35}}, "in_the_top_angstrom_of_a_cell_of_the_bare_face": "2 Ti and 2 N", "area_angstrom2": 56.9, "film_principal_strains": [0.0258, -0.0157], "angle_as_laid_between_film_shortest_in_plane_bond_and_face_shortest_repeat_degrees": 30.4, "k_mesh": [5, 2, 1], "crystals": ["Ti₂N is indexed in P42/mnm, with a = 4.925 Å, c = 3.019 Å, as DFT relaxed it. It started from the Crystallography Open Database's entry 1100031, which PET-MAD relaxed first."], "structure_relaxed_by_PET_MAD": {"cell_angstrom": [[0.0, 4.925, 0.0], [-11.553, 0.0, 0.0], [0.0, 0.0, 28.155]], "elements": ["Ti", "Ti", "Ti", "Ti", "N", "N", "N", "N", "Ti", "Ti", "Ti", "Ti", "Ti", "Ti", "Ti", "Ti", "N", "N", "N", "N", "Ti", "Ti", "Ti", "Ti", "Ti", "Ti", "Ti", "Ti", "N", "N", "N", "N", "Ti", "Ti", "Ti", "Ti", "Ti", "Ti", "Ti", "Ti", "N", "N", "N", "N", "Ti", "Ti", "Ti", "Ti", "V", "V", "V", "V", "V", "V", "V", "V", "V", "V", "V", "V", "V", "V", "V", "V", "V", "V", "V", "V", "V", "V", "V", "V", "V", "V", "V", "V", "V", "V", "V", "V", "V", "V", "V", "V"], "positions_angstrom": [[-4.244, 3.407, 5.503], [-10.02, 3.407, 5.503], [-1.361, 3.975, 5.5], [-7.138, 3.975, 5.5], [-0.214, 2.407, 5.941], [-5.99, 2.407, 5.941], [-3.103, 0.056, 5.941], [-8.88, 0.056, 5.941], [-1.957, 1.556, 6.743], [-7.734, 1.556, 6.743], [-4.846, 0.906, 6.745], [-10.623, 0.906, 6.745], [-0.134, 3.438, 7.863], [-5.91, 3.438, 7.863], [-3.022, 3.948, 7.863], [-8.798, 3.948, 7.863], [-1.834, 2.455, 8.602], [-7.61, 2.455, 8.602], [-4.722, 0.007, 8.602], [-10.498, 0.007, 8.602], [-3.486, 1.462, 9.362], [-9.263, 1.462, 9.362], [-0.598, 1.001, 9.362], [-6.374, 1.001, 9.362], [-1.738, 3.429, 10.456], [-7.517, 3.439, 10.41], [-4.621, 3.955, 10.434], [-10.415, 3.96, 10.428], [-3.404, 2.472, 11.215], [-9.194, 2.457, 11.151], [-0.53, 4.912, 11.217], [-6.292, 4.938, 11.162], [-5.11, 1.542, 11.914], [-10.917, 1.536, 11.895], [-2.238, 0.935, 11.955], [-8.008, 0.924, 11.882], [-3.3, 3.391, 13.119], [-9.042, 3.331, 12.989], [-0.372, 4.08, 13.159], [-6.196, 4.021, 13.004], [-5.07, 2.533, 13.77], [-10.755, 2.491, 13.747], [-2.17, 4.929, 13.859], [-7.911, 4.838, 13.733], [-1.0, 1.643, 14.327], [-6.815, 1.57, 14.327], [-3.954, 0.928, 14.426], [-9.678, 0.816, 14.254], [-12.352, 7.238, 16.622], [-11.192, 5.091, 16.361], [-10.219, 7.988, 15.649], [-14.848, 6.95, 16.53], [-13.603, 4.384, 15.859], [-17.612, 6.41, 16.613], [-16.617, 8.507, 15.57], [-20.264, 6.079, 16.589], [-19.283, 8.795, 15.557], [-11.704, 8.549, 18.437], [-10.459, 6.353, 18.474], [-9.177, 4.062, 18.261], [-14.255, 7.936, 18.489], [-13.089, 5.687, 18.433], [-16.778, 7.334, 18.504], [-15.608, 5.042, 18.111], [-19.38, 6.847, 18.548], [-18.2, 4.523, 18.156], [-12.371, 7.047, 20.551], [-11.087, 4.858, 20.551], [-9.804, 7.594, 20.551], [-14.938, 6.499, 20.551], [-13.655, 4.31, 20.551], [-17.506, 5.952, 20.551], [-16.222, 8.688, 20.551], [-20.073, 5.405, 20.551], [-18.789, 8.141, 20.551], [-11.729, 8.415, 22.655], [-10.446, 6.226, 22.655], [-9.162, 4.037, 22.655], [-14.296, 7.867, 22.655], [-13.013, 5.678, 22.655], [-16.864, 7.32, 22.655], [-15.58, 5.131, 22.655], [-19.431, 6.773, 22.655], [-18.147, 4.584, 22.655]]}, "structure_relaxed_by_DFT": {"cell_angstrom": [[0.0, 4.925, 0.0], [-11.553, 0.0, 0.0], [0.0, 0.0, 28.155]], "elements": ["Ti", "Ti", "Ti", "Ti", "N", "N", "N", "N", "Ti", "Ti", "Ti", "Ti", "Ti", "Ti", "Ti", "Ti", "N", "N", "N", "N", "Ti", "Ti", "Ti", "Ti", "Ti", "Ti", "Ti", "Ti", "N", "N", "N", "N", "Ti", "Ti", "Ti", "Ti", "Ti", "Ti", "Ti", "Ti", "N", "N", "N", "N", "Ti", "Ti", "Ti", "Ti", "V", "V", "V", "V", "V", "V", "V", "V", "V", "V", "V", "V", "V", "V", "V", "V", "V", "V", "V", "V", "V", "V", "V", "V", "V", "V", "V", "V", "V", "V", "V", "V", "V", "V", "V", "V"], "positions_angstrom": [[-4.244, 3.407, 5.503], [-10.02, 3.407, 5.503], [-1.361, 3.975, 5.5], [-7.138, 3.975, 5.5], [-0.214, 2.407, 5.941], [-5.99, 2.407, 5.941], [-3.103, 0.056, 5.941], [-8.88, 0.056, 5.941], [-1.957, 1.556, 6.743], [-7.734, 1.556, 6.743], [-4.846, 0.906, 6.745], [-10.623, 0.906, 6.745], [-0.134, 3.438, 7.863], [-5.91, 3.438, 7.863], [-3.022, 3.948, 7.863], [-8.798, 3.948, 7.863], [-1.834, 2.455, 8.602], [-7.61, 2.455, 8.602], [-4.722, 0.007, 8.602], [-10.498, 0.007, 8.602], [-3.486, 1.462, 9.362], [-9.263, 1.462, 9.362], [-0.598, 1.001, 9.362], [-6.374, 1.001, 9.362], [-1.75, 3.436, 10.452], [-7.527, 3.441, 10.414], [-4.63, 3.949, 10.433], [-10.423, 3.955, 10.423], [-3.406, 2.472, 11.208], [-9.194, 2.456, 11.146], [-0.533, 4.913, 11.208], [-6.296, 4.934, 11.156], [-5.105, 1.524, 11.906], [-10.897, 1.518, 11.882], [-2.232, 0.953, 11.946], [-7.996, 0.941, 11.886], [-3.316, 3.404, 13.11], [-9.06, 3.35, 12.981], [-0.397, 4.068, 13.124], [-6.218, 3.995, 12.979], [-5.064, 2.515, 13.741], [-10.763, 2.493, 13.712], [-2.169, 4.924, 13.84], [-7.912, 4.832, 13.734], [-0.981, 1.624, 14.311], [-6.78, 1.523, 14.318], [-3.938, 0.935, 14.426], [-9.644, 0.841, 14.272], [-12.39, 7.222, 16.61], [-11.177, 5.119, 16.349], [-10.3, 7.99, 15.602], [-14.852, 7.045, 16.488], [-13.59, 4.398, 15.835], [-17.57, 6.407, 16.567], [-16.64, 8.465, 15.512], [-20.207, 6.198, 16.578], [-19.3, 8.763, 15.573], [-11.673, 8.541, 18.374], [-10.448, 6.338, 18.405], [-9.17, 4.084, 18.171], [-14.24, 7.967, 18.435], [-13.092, 5.623, 18.348], [-16.785, 7.384, 18.411], [-15.605, 5.027, 18.007], [-19.383, 6.894, 18.48], [-18.221, 4.525, 18.069], [-12.374, 7.033, 20.412], [-11.09, 4.844, 20.412], [-9.806, 7.58, 20.412], [-14.941, 6.486, 20.412], [-13.657, 4.297, 20.412], [-17.508, 5.938, 20.412], [-16.225, 8.674, 20.412], [-20.076, 5.391, 20.412], [-18.792, 8.127, 20.412], [-11.732, 8.401, 22.516], [-10.448, 6.212, 22.516], [-9.165, 4.023, 22.516], [-14.299, 7.854, 22.516], [-13.016, 5.665, 22.516], [-16.866, 7.306, 22.516], [-15.583, 5.118, 22.516], [-19.434, 6.759, 22.516], [-18.15, 4.57, 22.516]]}, "run_times": ["search of a film's placings with PET-MAD (84 atoms): 92 s on 16 vCPUs (AMD EPYC).", "r²SCAN+rVV10 relaxation of a slab, 5 runs (36 to 84 atoms): 80 to 416 s each on 16 vCPUs (AMD EPYC, Intel Xeon)."]}